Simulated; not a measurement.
{"formula": "CaCu2O3", "space_group": "Cmmm", "property": "dielectric response", "method": {"name": "r²SCAN finite displacements for the vibrations and the Born charges, by forces and Berry phases, and HSE06 perturbation theory for the electronic permittivity, at 0 K, in its magnetic order and averaged over that order's domains", "program": "dft", "known_error": "In our tests of this method on magnetic insulators in which HSE06 gave a value, most of them with a U, the electronic permittivity was typically 5% from the measured one (12 crystals, whose mean errors reached 10%), and the static one typically 7% (15, many measured at room temperature, whose mean errors reached 21%)."}, "notes": ["Perturbation theory here doesn't take r²SCAN with spin, so the electronic permittivity is HSE06's, on the same structure.", "The indices and the reflectance, at normal incidence, hold well below the gap and above the vibrations, and the polarisability is by Clausius and Mossotti's relation. A single permittivity is a mean over directions, and the single index and the reflectance follow from the mean electronic permittivity. The principal indices are listed lowest first, and the birefringence is their spread.", "Tensors have x along a and y in the plane of a and b, and a Born tensor is that of the atom at its site's listed position, with a row for each direction of the field. An element's sites are numbered in the structure's order.", "The listed frequencies are harmonic, at Γ and transverse, with each degenerate set given once. Stability away from Γ wasn't calculated.", "The remaining notes are on the crystal's structure and ground state.", "r²SCAN can choose the wrong magnetic order, or give one to a crystal that really has none."], "caution": "Some of these results are doubtful; see the notes after them.", "structure": {"cell": {"a": 3.871, "b": 11.393, "c": 3.224}, "sites": [["Ca", "2a", 0, 0, 0], ["Cu", "4j", 0, 0.334, 0.5], ["O", "2c", 0.5, 0, 0.5], ["O", "4j", 0, 0.166, 0.5]], "relaxed_in": "r²SCAN", "starting_structure": "a calculated one from the Open Quantum Materials Database"}, "values": {"static_permittivity": 11.6, "electronic_permittivity": 4.76, "ionic_permittivity": 6.88, "refractive_index": 2.18, "principal_refractive_indices": [1.84, 2.242, 2.421], "birefringence": 0.581, "reflectance_below_the_gap": 0.138, "electronic_polarisability_Å3_per_formula_unit": 9.44, "static_permittivity_tensor": [[13.3, 0, 0], [0, 10.7, 0], [0, 0, 10.9]], "electronic_permittivity_tensor": [[5.86, 0, 0], [0, 5.03, 0], [0, 0, 3.39]], "born_charges_e": [{"site": "Ca", "mean": 2.52, "tensor": [[2.33, 0, 0], [0, 2.52, 0], [0, 0, 2.71]]}, {"site": "Cu", "mean": 1.82, "tensor": [[2.59, 0, 0], [0, 2.37, 0], [0, 0, 0.51]]}, {"site": "O1", "mean": -1.85, "tensor": [[-1.76, 0, 0], [0, -2.3, 0], [0, 0, -1.48]]}, {"site": "O2", "mean": -2.16, "tensor": [[-2.87, 0, 0], [0, -2.48, 0], [0, 0, -1.12]]}], "infrared_active_frequencies_cm-1": [81, 167, 191, 228, 260, 301, 499, 555, 633], "permittivity_that_each_adds": [0.29, 1.02, 0.87, 0.89, 1.21, 0.75, 0.79, 0.85, 0.22], "other_optical_frequencies_cm-1": [123, 196, 228, 314, 521, 587], "highest_polar_longitudinal_frequency_cm-1": 713}, "ground_state": {"method": "r²SCAN", "program": "dft", "energy_above_hull_meV_per_atom": 41, "magnetic_order": "antiferromagnetic"}, "notes_on_the_results": {"notes": ["Of the 6.88 that the ions add to the mean permittivity, 1.21 comes from the vibration at 260 cm⁻¹ (kinetic energy 78% O and 17% Cu), 1.02 from that at 167 cm⁻¹ (75% Ca and 22% Cu) and 0.89 from that at 228 cm⁻¹ (81% Ca and 13% Cu). The lowest vibration that adds 0.1 or more is at 81 cm⁻¹ (96% O), and adds 0.29. The polar vibrations' mean frequency, weighted by what each adds and taken over inverse squares, is 211 cm⁻¹.", "The lowest optical vibration's kinetic energy is 96% O, and the highest one's 92% O.", "Where the gap without exact exchange is narrow or closed, as it is here, HSE06's electronic permittivity can be far off.", "Whether it has a gap depends on its magnetic state, since it is a metal in at least one other that was tried.", "The structure's symmetry forbids piezoelectricity.", "For comparison, the crystal was relaxed again and calculated wholly in PBEsol, with a U of 7 eV on Cu. Its volume there is 0.3% smaller. That gives a mean electronic permittivity of 7.90 and no firm static one, with the lowest vibration at 21 cm⁻¹. That relaxation, and any run in PBEsol with phonons or Berry phases, count in this record's times, but not in its values.", "The remaining notes are on the crystal's structure and ground state.", "Without a U, the gap in r²SCAN of a compound with moments on an open d shell can be several times too narrow."]}, "run_times": {"this_property": ["r²SCAN finite-difference Γ-point phonons with their ground state (12 atoms, 160 k-points, spin-polarised): 8.9 min on 16 vCPUs (AMD EPYC).", "r²SCAN single point with Berry-phase polarisation, 13 runs (12 atoms, 384 k-points, spin-polarised): 53 s to 2.8 min each on 16 vCPUs (AMD EPYC), summing to 25 min.", "HSE06 single point (12 atoms, 60 k-points, spin-polarised): 25 s on 16 vCPUs (AMD EPYC).", "HSE06 DFPT permittivity and Born charges with their ground state (12 atoms, 60 k-points, spin-polarised): 13 min on 32 vCPUs (AMD EPYC).", "PBEsol+U single point, 4 runs (12 atoms, spin-polarised): from 5 s (45 k-points, light settings) to 8 s (60 k-points) on 4 vCPUs (AMD EPYC), summing to 26 s.", "PBEsol+U single point (12 atoms, 300 k-points, spin-polarised): 11 s on 16 vCPUs (AMD EPYC).", "PBEsol+U search for the lowest filling of the orbitals, 2 runs (12 atoms, 18 k-points, spin-polarised, light settings): 4 to 6 s each on 4 vCPUs (AMD EPYC).", "PBEsol+U relaxation (12 atoms, 60 k-points, spin-polarised, 6 steps): 15 s on 4 vCPUs (AMD EPYC).", "PBEsol+U single point with band energies, 2 runs (12 atoms, 300 k-points, spin-polarised): 14 s (bands at 115 k-points) and 15 s (bands at 36 k-points) on 16 vCPUs (AMD EPYC).", "PBEsol+U DFPT Γ-point phonons, permittivity and Born charges with their ground state (12 atoms, 147 k-points, 600-point k-mesh for the field's response in a reduced basis, spin-polarised): 11 min on 16 vCPUs (AMD EPYC).", "PBEsol+U DFPT Γ-point phonons with their ground state (12 atoms, 432 k-points, spin-polarised): 35 min on 16 vCPUs (AMD EPYC).", "Together these used 29 vCPU-hours."]}}